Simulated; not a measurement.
{"formula": "Ca8AuSb5", "space_group": "I-4", "property": "refractive index and optical absorption", "method": {"name": "r²SCAN with spin–orbit coupling, by independent particles, with the shift that would give HSE06's gap without the coupling, and without excitons, local fields or phonons", "program": "dft", "known_error": "In our tests it missed 15 measured gaps of compounds of Tl, Pb or Bi by 0.4 eV on average, mostly too low, and eight refractive indices were 4% too high."}, "notes": ["Each transition is smeared by 0.1 eV, which limits how well an onset is placed.", "The onsets share the error of HSE06's gap. In our tests on 150 semiconductors to which it gave 1 to 4 eV, HSE06 missed the measured gap by 0.3 eV on average, and was up to about 1 eV too narrow in ionic ones.", "The remaining notes are on the crystal's structure and ground state.", "Without spin–orbit coupling, a narrow gap in r²SCAN+rVV10 of a compound of Sb, Te, Hg or Tl can be too wide as well as too narrow.", "With spin–orbit coupling a gap in r²SCAN+rVV10 is usually too narrow, so it needn't be nearer the real one than the gap without."], "structure": {"cell": {"a": 9.39, "c": 9.395}, "sites": [["Ca", "8g", 0.0724, 0.329, 0.9525], ["Ca", "8g", 0.077, 0.1813, 0.3133], ["Au", "2a", 0, 0, 0], ["Sb", "2c", 0, 0.5, 0.25], ["Sb", "8g", 0.1317, 0.2506, 0.6328]], "relaxed_in": "r²SCAN+rVV10", "starting_structure": "a guess, made by putting other elements into another crystal's structure, and relaxing or resizing it with learned potentials"}, "values": {"refractive_index_at_long_wavelengths": 3.42, "electronic_permittivity": 11.7, "refractive_index_at_589_nm": 3.79, "refractive_index_at_589_nm_by_polarisation": {"across c": 3.87, "along c": 3.64}, "birefringence_at_long_wavelengths": 0.121, "birefringence_at_589_nm": 0.238, "abbe_number": null, "onset_of_direct_absorption_at_1_per_μm_eV": 1.08, "onset_above_band_gap_eV": 0.33, "onset_of_direct_absorption_at_10_per_μm_eV": 1.49, "direct_absorption_at_589_nm_per_μm": 30, "efficiency_of_an_ideal_solar_cell_0.5_μm_thick_by_direct_absorption_percent": 19.1}, "ground_state": {"method": "r²SCAN+rVV10", "program": "dft", "energy_above_hull_meV_per_atom": 22, "magnetic_order": "none"}, "notes_on_the_results": {"notes": ["Every transition is moved up by 0.23 eV, which without the coupling would make the least direct gap 1.35 eV, as in HSE06. The coupling narrows r²SCAN's least direct gap by 0.31 eV, to 0.81 eV, which the shift makes 1.04 eV. It narrows r²SCAN's band gap by 0.33 eV, and the same change turns the 1.08 eV in HSE06 into 0.75 eV.", "The polarisations' onsets lie close together: their spread, from where one reaches 1 per μm to where all do, is 0.03 eV.", "Up to 8 eV, the mean ε₂, smoothed by 0.1 eV, has peaks of 14 at 2.8 eV and 8.2 at 5.0 eV.", "Light of 589 nm lies above the direct gap, so the index there is the real part of a complex one, which we haven't tested and which can change fast with the wavelength. The mean index doesn't rise from 656 nm to 486, where it is 4.04 and 3.69, so it has no Abbe number.", "Sunlight (AM1.5G) offers 57.7 mA/cm² above the band gap of 0.75 eV, of which a film 500 nm thick on a mirror, with no reflection at its front, absorbs 44.8 by direct transitions. With only the radiative loss of a perfect absorber with that gap, a film's efficiency would be 19.1%.", "Without the coupling, by the same functional and shift, absorption would reach 1 per μm at 1.35 eV, which is 0.27 eV above its band gap of 1.08 eV; at 589 nm the absorption would be 31 per μm and the index 3.77; a film's efficiency would be 24.8%."]}, "run_times": {"this_property": ["r²SCAN single point, 2 runs (14 atoms): 14 s (3×3×3 k-mesh) and 25 s (96 k-points) on 4 vCPUs (AMD EPYC).", "r²SCAN single point with band energies, 3 runs (14 atoms, 4×4×4 k-mesh): from 14 s (bands at 43 k-points) to 16 s (bands at 30 k-points) on 16 vCPUs (AMD EPYC), summing to 45 s.", "r²SCAN single point with band energies (14 atoms, 4×4×4 k-mesh, bands at 15 k-points): 27 s on 4 vCPUs (AMD EPYC).", "HSE06 single point with band energies (14 atoms, 32 k-points, bands at 4 k-points): 43 s on 16 vCPUs (AMD EPYC).", "r²SCAN+SOC single point with band energies (14 atoms, 32 k-points, with a search for the band edges over many further k-points): 31 s on 16 vCPUs (AMD EPYC).", "r²SCAN+SOC single point with independent-particle optics (14 atoms, 108 k-points, 864-point k-mesh for the optics, 400 bands): 9.6 min on 16 vCPUs (AMD EPYC).", "r²SCAN single point with independent-particle optics (14 atoms, 108 k-points, 864-point k-mesh for the optics, 200 bands): 1.7 min on 16 vCPUs (AMD EPYC).", "r²SCAN single point with independent-particle optics (14 atoms, 96 k-points, 48-point k-mesh for the optics, 200 bands, k·p interpolation between the k-points): 1.9 min on 4 vCPUs (AMD EPYC).", "Together these used 3.7 vCPU-hours."]}}